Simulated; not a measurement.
{"formula": "RbNaCu2F6", "space_group": "Pmmm", "property": "orbital make-up of the electronic states", "method": {"name": "r²SCAN+U (U = 3 eV on Cu), with Löwdin's projections of the states", "program": "our DFT code", "known_error": "In our tests on eleven compounds of Cr to Ni, VASP's U, which acts on other orbitals than our DFT code's, gave the d states 1 to 9 points more of the valence edge, in one made the lowest empty state another band's, and moved the d states' centre up by up to 0.4 eV and the anion's p down by up to 0.6 in the five where those were compared, while another choice of orbitals often changes a share by 10 to 60% of itself."}, "notes": ["Our DFT code projects the states on free atoms' orbitals, made orthogonal by Löwdin's method, and our own script averages over energy, so counts and shares are approximate.", "A shell's centre is the mean energy of the middle 80% of its filled states, over all its element's atoms, and its marks are the means around their 10% and 90% points. Its count includes its share of the bonds, so a formally empty shell has one too.", "What a shell has below the lowest energy that is counted, as in the 2s bands of N, O and F, is left out, so its count can be short.", "Energies are from the valence-band top, and states are counted down to −12 eV, or −17 for Rb 4p. A shell may have gaps between its marks, so its centre is a mean and needn't be a level. Weight in a distant band can pull a mark far out, and the centre too.", "The U lowers the filled states of the shell that it acts on and raises the empty ones, so these figures depend on its size.", "The shares of the highest filled and the lowest empty state are means over any states that are degenerate with them. Those within 0.3 eV can differ, since a flatter band nearby can outweigh that state.", "The rest of the states lies in shells that aren't named, such as most elements' outer s, or in no orbital, as between the atoms. Most metals' empty p shells aren't projected on, so their neighbours' counts and shares take in part of that weight.", "These states are calculated without spin–orbit coupling, which would split Rb 4p.", "The remaining notes are on the crystal's structure and ground state.", "In our tests on five chlorides and bromides, the gap in r²SCAN with a U was up to 1.5 eV too narrow. We have tested no fluoride, whose gap may be several eV too narrow.", "r²SCAN+U can choose the wrong magnetic order, or give one to a crystal that really has none.", "With a U, an order of the d orbitals can distort a crystal far more than it really does."], "caution": "The crystal's structure or ground state is in some doubt; see the notes after the results.", "structure": {"cell": {"a": 3.823, "b": 4.354, "c": 7.831}, "sites": [["Rb", "1a", 0, 0, 0], ["Na", "1c", 0, 0, 0.5], ["Cu", "2t", 0.5, 0.5, 0.2544], ["F", "1f", 0.5, 0.5, 0], ["F", "1h", 0.5, 0.5, 0.5], ["F", "2r", 0, 0.5, 0.2546], ["F", "2s", 0.5, 0, 0.2768]], "relaxed_in": "r²SCAN+U (U = 3 eV on Cu)", "starting_structure": "a calculated one, made by putting other elements into a structure from the Materials Project or the Crystallography Open Database and relaxing it with the learned potential PET-OMat"}, "values": {"filled_shells": {"Rb 4p": {"electrons_per_atom": 6.0, "centre_eV": -8.81, "lower_mark_eV": -9.0, "upper_mark_eV": -7.9}, "Cu 3d": {"electrons_per_atom": 9.1, "centre_eV": -3.78, "lower_mark_eV": -6.1, "upper_mark_eV": -1.7}, "F 2p": {"electrons_per_atom": 5.8, "centre_eV": -3.53, "lower_mark_eV": -6.0, "upper_mark_eV": -2.0}}, "shares_within_0.3_eV_of_the_valence_band_top_percent": {"F 2p": 50, "Cu 3d": 48, "the rest": 1}, "shares_within_0.3_eV_of_the_conduction_band_bottom_percent": {"Cu 3d": 81, "F 2p": 14, "the rest": 5}, "shares_of_the_highest_filled_state_percent": {"F 2p": 52, "Cu 3d": 47, "the rest": 1}, "shares_of_the_lowest_empty_state_percent": {"Cu 3d": 83, "F 2p": 8, "the rest": 9}}, "ground_state": {"method": "r²SCAN+U", "program": "our DFT code", "energy_above_hull_meV_per_atom": 67, "magnetic_order": "antiferromagnetic", "kind_of_order_is_decided_in_this_method": false}, "notes_on_the_results": {"notes": ["The highest energy at which Rb 4p holds most of the states is −8.48 eV, and the next band begins 0.75 eV above that.", "The remaining notes are on the crystal's structure and ground state.", "The crystal's relaxation began in space group P4/mmm with 10 atoms in the primitive cell, and didn't keep that symmetry.", "In rougher runs, whose k-points may differ, another magnetic order lies only 1.5 meV per Cu above the one that is given, and has a gap in r²SCAN+U that is about 0.4 eV narrower.", "The magnetic order is in doubt, since the runs that ranked the orders may have filled the orbitals differently.", "The electrons with a U may settle in several states, and this is the lowest that a search found in this cell."]}, "run_times": {"this_property": ["Our DFT code, r²SCAN+U single point with density of states (20 atoms, 96 k-points, 728-point k-mesh for the density of states, spin-polarised): 80 s on 16 vCPUs (Intel Xeon)."]}}